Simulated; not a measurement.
{"formula": "CrPd4Au", "space_group": "C2/m", "property": "plasma frequency and Fermi velocity", "method": {"name": "r²SCAN", "program": "The DFT code and BoltzTraP2 26.3.1", "known_error": "In our tests on 28 metals, its plasma frequencies missed the measured ones by 13% in the median and were mostly too high, most of all in the magnets Fe and FeSn, at 1.7 and 2.6 times the measured."}, "notes": ["BoltzTraP2 interpolated the bands from 16169 irreducible k-points. The sums over the Fermi surface are at 300 K, without spin–orbit coupling. The plasma frequency is Drude's, unscreened. All electrons are taken to have one mean free path λ, which isn't calculated. Correlations that make electrons heavier are left out.", "These are the figures of the magnetic order that is given, and can change much with that order.", "The remaining notes are on the crystal's structure and ground state.", "r²SCAN puts the magnetic metals Cr, Fe and Co too low in energy beside many of their compounds, so one that has been made can seem unstable, most of all where that element is among its competing phases.", "r²SCAN can give a metal moments that are too large, or that the real one lacks, and can choose the wrong order."], "structure": {"cell": {"a": 4.805, "b": 8.383, "c": 4.797, "beta": 108.63}, "sites": [["Cr", "2a", 0, 0, 0], ["Pd", "4g", 0, 0.3329, 0], ["Pd", "4h", 0, 0.1648, 0.5], ["Au", "2d", 0, 0.5, 0.5]], "relaxed_in": "r²SCAN", "starting_structure": "a calculated one from the Alexandria database"}, "values": {"plasma_frequency_eV": 3.65, "rms_fermi_velocity_1e5_m_per_s": 2.88, "resistivity_times_mean_free_path_1e-16_ohm_m2": 13.2, "lowest_plasma_frequency_eV": 3.14, "highest_plasma_frequency_eV": 3.89, "resistivity_times_mean_free_path_along_best_axis_1e-16_ohm_m2": 11.6, "resistivity_times_mean_free_path_along_worst_axis_1e-16_ohm_m2": 16.4}, "ground_state": {"method": "r²SCAN", "program": "dft", "energy_above_hull_meV_per_atom": 22, "magnetic_order": "antiferromagnetic"}, "notes_on_the_results": {"notes": ["The plasma frequency is 3.89 eV at 9° from the normal to the ab plane, 3.87 along b and 3.14 at 9° from a, with a root mean square of 3.65. On their own k-mesh, these sums have 0.94 states per eV and atom at the Fermi level.", "The resistivity times λ is 11.6 × 10⁻¹⁶ Ω m² along b, 12.4 at 14° from the normal to the ab plane and 16.4 at 14° from a, with a harmonic mean of 13.2."]}, "run_times": {"this_property": ["r²SCAN single point with band energies, 73 runs (12 atoms, 512 k-points, spin-polarised): from 34 s (bands at 421 k-points) to 73 s (bands at 299 k-points) on 16 vCPUs (AMD EPYC), summing to 65 min.", "BoltzTraP2, band interpolation and Boltzmann transport, 4 runs (12 atoms): from 10 s (18 bands, 129 irreducible k-points) to 40 s (20 bands, 2,458 irreducible k-points) on 4 vCPUs (Intel Xeon), summing to 78 s.", "BoltzTraP2, band interpolation and Boltzmann transport, 2 runs (12 atoms, 20 bands): 3.6 min (7,578 irreducible k-points) and 14 min (16,169 irreducible k-points) on 32 vCPUs (AMD EPYC).", "Together these used 27 vCPU-hours."]}}